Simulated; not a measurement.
{"material": "amorphous Ge₅₀Se₅₀", "family": "selector and phase-change alloys", "design": {"base": "Se", "second": "Ge", "second_percent": 50, "third": null, "third_percent": 0, "fourth": null, "fourth_percent": 0}, "nominal_atomic_percent": {"Ge": 50.0, "Se": 50.0}, "method": "A learned potential (a NEP) cooled 6 melts of about 100 atoms (starting temperature 1200 K) at 0.7 K/ps, under 0.3 GPa, and another, PET-MAD, annealed them. r²SCAN+rVV10 then relaxed each glass's atoms and volume at 0 K. The melts were cooled under a load, which was chosen to bring six trial glasses near their measured densities. So fast a quench leaves more disorder than a real glass has, and the composition may really crystallise or unmix. VASP then calculated the cells in r²SCAN+rVV10 at one k-point, without spin. A cell counts as relaxed if no force is over 0.15 eV/Å. A learned potential proposes how the ions follow a strain or a field, and directions in which it slides are pinned. That can leave one cell's modulus a fifth too high. The moduli are Voigt's averages, an upper bound. Neighbours are counted within 0.4 Å of the sum of their covalent radii but not across four-membered rings, and their means are over the atoms. The mean bond length averages each kind of bond's median. The formation energy is from the elements' crystals and molecules, whose runs had their own cutoff and k-meshes, with no correction. The electrons' responses are plain r²SCAN's. The spectrum is of independent electrons on a finer mesh, with the empty bands raised by HSE06's shift. Tauc's line is fitted where α is 100,000 to 400,000 per cm. The index is at 1550 nm, from that spectrum alone. The index leaves out the defects' absorption, below the Tauc gap or under 0.25 eV in r²SCAN. A nearly gapless cell's index can be a fifth from the others'.", "check_against_measurements": {"summary": "Against measurements on chalcogenide films and glasses, this method's mean error, and its root-mean-square error in a change, were: density 3% low and 4% (32 cases, and 1 with no value); Young's modulus 14% low and 20% (32 cases); index 7% high and 11% (18 cases); dielectric constant κ 4% high and 24% (8 cases, and 2 with no value); Tauc gap 22% low and 29% (27 cases). Over amorphous materials of all sorts, they were 1% high and 2% for 50 bond lengths, and 1% high and 13% for 53 coordination numbers. Between like materials the Tauc gap did no better than predicting no change. There were too few cases to judge dielectric constant κ. No formation energy or thermal conductivity was compared.", "properties": {"density": {"bar": "met", "least_change_taken_as_resolved": "10%"}, "Young's modulus": {"bar": "missed, with an error in a change of 20%, against a bar of 13% and 44% for predicting no change", "least_change_taken_as_resolved": "22%"}, "refractive index": {"bar": "missed, with an error in a change of 11%, against a bar of 3.5% and 22% for predicting no change", "least_change_taken_as_resolved": "13%"}, "mean bond length": {"bar": "missed, with an error in a change of 2.7% among films, against a bar of 2% and 22% for predicting no change", "least_change_taken_as_resolved": "4%"}, "mean coordination number": {"bar": "missed, with an error in a change of 13% (15% among films), against a bar of 10% and 69% for predicting no change", "least_change_taken_as_resolved": "17%"}}, "failed": {"Tauc gap, between like materials": "an error in a change of 29%, against a bar of 9% and 24% for predicting no change"}}, "remarks": ["Tauc's line is fitted to the cells' mean r²SCAN spectrum of independent electrons, raised by that much, where α is 100,000 to 400,000 cm⁻¹."], "density_g_per_cm3": {"mean": 4.778, "standard_error": 0.019, "cells": 6}, "youngs_modulus_gpa": {"mean": 30.364, "standard_error": 1.211, "cells": 6}, "refractive_index": {"mean": 3.553, "standard_error": 0.031, "cells": 4}, "static_dielectric_constant": {"mean": 19.982, "standard_error": 1.073, "cells": 4}, "tauc_gap_ev": {"mean": 0.841, "standard_error": 0.041, "cells": 4}, "mean_coordination": {"mean": 3.01, "standard_error": 0.016, "cells": 6}, "mean_bond_length_angstrom": {"mean": 2.483, "standard_error": 0.006, "cells": 6}, "formation_energy_ev_per_atom": {"mean": -0.117, "standard_error": 0.001, "cells": 6}, "reuss_lower_bound_on_youngs_modulus_gpa": 28.896, "neighbours": {"Ge": {"Ge": {"number": 1.18, "median_distance_angstrom": 2.526}, "Se": {"number": 2.42, "median_distance_angstrom": 2.473}}, "Se": {"Ge": {"number": 2.42, "median_distance_angstrom": 2.473}}}, "spectrum": {"note": "Near and below the gap it includes the defect states that so fast a quench leaves.", "photon_energy_ev": [0.3, 0.8, 1.3, 1.8, 2.3, 2.8, 3.3, 3.8], "epsilon_2": [0.0, 0.589, 2.673, 5.332, 7.252, 8.962, 10.57, 11.641]}, "notes_on_the_results": {"remarks": ["HSE06's highest filled and lowest empty levels at Γ, which may be a defect's, lie 1.05, 0.77, 0.81, 1.02 eV apart in the cells. It puts the six levels on each side of the gap 0.37 eV further apart, on average, than r²SCAN does.", "The cells' own indices are 3.467, 3.618, 3.566, 3.560, and those cells' mean density is 4.784 g/cm³."]}, "run_times": ["melt and quench on a learned NEP in LAMMPS, and an anneal on PET-MAD-S 1.6, 6 runs (100 atoms): 1,397 to 1,467 s each on 4 vCPUs (AMD EPYC).", "r²SCAN+rVV10 relaxation in VASP, 6 runs (100 atoms): 383 to 1,181 s each on 16 vCPUs (AMD EPYC, Intel Xeon).", "r²SCAN response to a field in VASP, 4 runs (100 atoms): 1,326 to 2,323 s each on 16 vCPUs (AMD EPYC, Intel Xeon).", "r²SCAN+rVV10 force constants in VASP, 4 runs (100 atoms): 348 to 622 s each on 16 vCPUs (AMD EPYC, Intel Xeon).", "r²SCAN+rVV10 elastic constants in VASP, 6 runs (100 atoms): 581 to 1,309 s each on 16 vCPUs (Intel Xeon).", "HSE06 levels in VASP, 4 runs (100 atoms): 147 to 205 s each on 16 vCPUs (AMD EPYC, Intel Xeon).", "r²SCAN optical spectrum in VASP, 4 runs (100 atoms): 354 to 462 s each on 16 vCPUs (AMD EPYC, Intel Xeon)."]}